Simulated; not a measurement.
{"formula": "Ce4GePo3", "space_group": "I4/mmm", "property": "relaxed structure and formation energy", "method": {"name": "r²SCAN+rVV10", "program": "our DFT code", "known_error": "On compounds with a large volume per atom in our tests, it missed measured formation enthalpies by 0.06 eV per atom and volumes by 1.7% on average."}, "notes": ["One compound that might be among its lowest competing phases, Ce₁₀Po₁₉ (structure by analogy, space group P4_2/n, with 58 atoms in its primitive cell), went uncalculated, so the energy above the hull may be too low.", "A learned potential took the relaxation's first steps, and DFT finished it. No distortion of lower symmetry was looked for, except any that an order of spins or orbitals brings, so the crystal may be unstable against one.", "The values with spin–orbit coupling rest on a further run, with no atom moved and the spins started along c. All the others leave it out. In our tests on six compounds, our DFT code and VASP differed by 0.01 eV per atom on average in the coupling's effect on the formation energy.", "The hull is built from a list of measured and predicted phases of these elements, in the same method. Most of those were relaxed by a learned potential and then loosely by DFT, which in a few left the potential's cell as it was.", "Without spin–orbit coupling, which lowers free atoms of Tl, Pb, Bi and Po, the cohesive energy is too high.", "The density takes Po's mass number as 209.", "The states at the Fermi level are averaged over about 0.1 eV.", "A label such as Ce1 counts that element's sites, in the structure's order.", "Our list of phases has no other structure of this formula, so none was compared.", "Nearly all the compounds of Po from which the hull is built are copies of like elements' compounds, so a missing competing phase is likelier than usual.", "r²SCAN leaves the 4f electron of trivalent Ce at the Fermi level, which can make an insulator a metal. A partly filled 4f shell has several states in r²SCAN, and a calculation can end in one that is up to 0.1 eV per atom above the lowest.", "Polonium has no stable isotope, so this crystal is radioactive.", "r²SCAN+rVV10 can give a metal moments that are too large, or that the real one lacks, and can choose the wrong order.", "The moment on Ce is the spin alone, without the orbital moment, which opposes the spin and is usually larger."], "caution": "Some of these results are doubtful; see the notes after them.", "values": {"formation_energy_eV_per_atom": -1.252, "energy_above_hull_meV_per_atom": 48, "cohesive_energy_eV_per_atom": 4.85, "band_gap_eV": 0.0, "states_at_fermi_level_per_eV_per_atom": 0.71, "unenhanced_sommerfeld_coefficient_mJ_per_K2_per_mol_of_atoms": 1.68, "density_g_per_cm3": 7.71, "volume_Å3_per_atom": 33.92, "magnetic_order": "ferromagnetic", "kind_of_order_is_decided_in_this_method": false, "net_moment_μB_per_formula_unit": 4.68, "formation_energy_with_spin_orbit_eV_per_atom": -1.15, "band_gap_with_spin_orbit_eV": 0.0, "states_at_fermi_level_with_spin_orbit_per_eV_per_atom": 1.12, "dimensions_of_bonding": 3, "is_polar": false, "nearest_neighbours_Å": {"Ce–Ge": 3.0, "Ce–Po": 3.23}, "neighbours": {"Ce1": "2 Ge at 3.23 Å and 4 Po (2 at 3.23 and 2 at 3.25 Å)", "Ce2": "1 Ge at 3.00 Å and 5 Po (4 at 3.24 and 1 at 3.49 Å)", "Ge": "6 Ce (2 at 3.00 and 4 at 3.23 Å) [octahedron]", "Po1": "6 Ce (4 at 3.23 and 2 at 3.49 Å) [octahedron]", "Po2": "6 Ce (4 at 3.24 and 2 at 3.25 Å) [octahedron, angles 86 to 94°]"}, "lowest_mixture_of_other_formulas": [{"formula": "Ce3GePo2", "space_group": "C2/m", "share_of_atoms": 0.5, "formation_energy_eV_per_atom": -1.281, "structure_is_by_analogy": true}, {"formula": "Ce6GePo5", "space_group": "C2/m", "share_of_atoms": 0.5, "formation_energy_eV_per_atom": -1.32, "structure_is_by_analogy": true}], "energy_above_that_mixture_meV_per_atom": 48}, "structure": {"cell": {"a": 6.463, "c": 12.99}, "sites": [["Ce", "4c", 0, 0.5, 0], ["Ce", "4e", 0, 0, 0.2311], ["Ge", "2a", 0, 0, 0], ["Po", "2b", 0, 0, 0.5], ["Po", "4d", 0, 0.5, 0.25]], "relaxed_in": "r²SCAN+rVV10", "before_relaxation": {"source": "a calculated one, made by putting other elements into a structure from the Materials Project or the Crystallography Open Database, with its cell estimated from like compounds, by learned potentials and a fit to DFT's volumes", "space_group": "I4/mmm", "cell": {"a": 6.489, "c": 13.01}, "sites": [["Ce", "4c", 0, 0.5, 0], ["Ce", "4e", 0, 0, 0.2341], ["Ge", "2a", 0, 0, 0], ["Po", "2b", 0, 0, 0.5], ["Po", "4d", 0, 0.5, 0.25]]}}, "notes_on_the_results": {"notes": ["The formation energy is relative to fcc Ce, diamond Ge and simple cubic Po.", "The relaxed crystal is itself among the listed phases, one built by analogy with a form of Ce₄GeS₃.", "The magnetic order is undecided, since the runs disagree on how the lowest states rank.", "The magnetic order is in doubt, since the runs that ranked the orders may have filled the orbitals differently.", "Spin–orbit coupling's change in the states at the Fermi level is so large that it may come from a sharp peak in the density of states, and is then unreliable."]}, "run_times": {"relaxation_and_ground_state": ["Our DFT code, r²SCAN+rVV10 single point, 6 runs (8 atoms): from 61 s (200 k-points, light settings) to 7.8 min (200 k-points, spin-polarised, light settings) on 4 vCPUs (Intel Xeon), summing to 27 min.", "Our DFT code, r²SCAN+rVV10 single point, 14 runs (spin-polarised): from 64 s (8 atoms, 392 k-points) to 23 min (16 atoms, 108 k-points, light settings) on 16 vCPUs, summing to 85 min.", "Our DFT code, r²SCAN+rVV10 relaxation, 4 runs (8 atoms, spin-polarised): from 3.5 min (147 k-points, 12 steps) to 7.4 min (392 k-points, 4 steps) on 16 vCPUs (Intel Xeon), summing to 21 min.", "Our DFT code, r²SCAN+rVV10 single point with band energies (8 atoms, 392 k-points, bands at 90 k-points, spin-polarised): 2.5 min on 16 vCPUs (Intel Xeon).", "Our DFT code, r²SCAN+rVV10 single point with density of states (8 atoms, 75 k-points, 600-point k-mesh for the density of states, spin-polarised): 2.5 min on 16 vCPUs (Intel Xeon).", "Our DFT code, r²SCAN+rVV10+SOC single point with density of states (8 atoms, 75 k-points, 600-point k-mesh for the density of states): 5.4 min on 16 vCPUs (Intel Xeon).", "Together these used 33 vCPU-hours."]}}